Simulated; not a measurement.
{"formula": "Y3Pd7As4", "space_group": "C2/m", "property": "orbital make-up of the electronic states", "method": {"name": "r²SCAN, with Löwdin's projections of the states", "program": "our DFT code", "known_error": "In our tests on 61 crystals, our DFT code and VASP agreed within 0.05 eV on a centre and 1 point on a share nine times in ten, but another choice of orbitals often changes a share by 10 to 60% of itself, and typically moves a centre by 0.1 eV, or by 0.3 for an early metal's d and 0.7 for a metal's p."}, "notes": ["Our DFT code projects the states on free atoms' orbitals, made orthogonal by Löwdin's method, and our own script averages over energy, so counts and shares are approximate.", "A shell's centre is the mean energy of the middle 80% of its filled states, over all its element's atoms, and its marks are the means around their 10% and 90% points. Its count includes its share of the bonds, so a formally empty shell has one too.", "Energies are from the Fermi level, and states are counted down to −12 eV, or −17 for Y 4d, As 4s and As 4p. A shell may have gaps between its marks, so its centre is a mean and needn't be a level. Weight in a distant band can pull a mark far out, and the centre too.", "Densities of states are of both spins, and are converged to about 5%, except beside narrow peaks and in dips. Those at the Fermi level are averaged over about 0.1 eV, so beside a steep edge they take in its tail.", "The rest of the states lies in shells that aren't named, such as most elements' outer s, or in no orbital, as between the atoms. Most metals' empty p shells aren't projected on, so their neighbours' counts and shares take in part of that weight.", "The d shell of Y is wide enough to take in part of the neighbours' states, so its weight in the filled states and at the Fermi level can be too high."], "structure": {"cell": {"a": 15.623, "b": 4.11, "c": 9.574, "beta": 125.91}, "sites": [["Y", "2a", 0, 0, 0], ["Y", "4i", 0.3204, 0, 0.3263], ["Pd", "2c", 0, 0, 0.5], ["Pd", "4i", 0.1662, 0, 0.4274], ["Pd", "4i", 0.3057, 0, 0.9753], ["Pd", "4i", 0.4875, 0, 0.7047], ["As", "4i", 0.1056, 0, 0.8214], ["As", "4i", 0.3417, 0, 0.7494]], "relaxed_in": "r²SCAN", "starting_structure": "a calculated one from the Alexandria database"}, "values": {"filled_shells": {"Y 4d": {"electrons_per_atom": 2.0, "centre_eV": -2.88, "lower_mark_eV": null, "upper_mark_eV": -0.4}, "Pd 4d": {"electrons_per_atom": 9.3, "centre_eV": -3.22, "lower_mark_eV": -5.1, "upper_mark_eV": -1.4}, "As 4s": {"electrons_per_atom": 1.5, "centre_eV": -11.86, "lower_mark_eV": -12.5, "upper_mark_eV": -6.7}, "As 4p": {"electrons_per_atom": 3.7, "centre_eV": -3.94, "lower_mark_eV": -6.0, "upper_mark_eV": -0.6}}, "states_at_the_fermi_level_per_eV_per_atom": 0.52, "mean_states_per_eV_per_atom_in_ranges_from_the_fermi_level": {"−1.5 to 0 eV": 0.59, "−0.3 to 0 eV": 0.55, "0 to 0.3 eV": 0.39, "0 to 1.5 eV": 0.31}, "shares_at_the_fermi_level_percent": {"Pd 4d": 44, "As 4p": 31, "Y 4d": 17, "As 4s": 1, "the rest": 7}, "states_at_the_fermi_level_per_eV_per_atom_of_its_element": {"Y 4d": 0.41, "Pd 4d": 0.46, "As 4s": 0.026, "As 4p": 0.57}}, "ground_state": {"method": "r²SCAN", "program": "our DFT code", "energy_above_hull_meV_per_atom": 0, "magnetic_order": "none"}, "notes_on_the_results": {"notes": ["Part of Y 4d lies far down, among the s bands, which pull its lower mark down to −8.0 eV, so that isn't given as a value.", "Within 1.5 eV of the Fermi level the density of states, per eV and atom and averaged over about 0.1 eV, is highest (0.74) at −0.80 eV. Within 1.5 eV of the Fermi level it is lowest (0.22) at the upper end of that range."]}, "run_times": {"this_property": ["Our DFT code, r²SCAN single point with density of states (14 atoms, 10×10×10 k-mesh, 17×17×17 k-mesh for the density of states): 4.0 min on 16 vCPUs (AMD EPYC)."]}}